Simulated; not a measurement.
{"formula": "NiPd", "space_group": "P4/mmm", "property": "magnetic moments under pressure", "method": {"name": "r²SCAN, from cells of slightly less and more volume with the shape and atoms relaxed, at 0 K", "program": "dft", "known_error": "In our tests of r²SCAN on three strongly magnetic metals, the net moment's fall with pressure was within 12% of the measured one in two of them, but three times too small in YFe₂, and in 29 crystals whose d ln m/d ln V was 1 or more, another meta-GGA found no magnetic order in half, and typically differed by a factor of two in the rest."}, "notes": ["The remaining notes are on the crystal's structure and ground state.", "r²SCAN can give a metal moments that are too large, or that the real one lacks, and can choose the wrong order."], "caution": "Some of these results are doubtful; see the notes after them.", "values": {"log_moment_slope_with_log_volume": 0.48, "hydrostatic_bulk_modulus_GPa": 192}, "structure": {"cell": {"a": 2.69, "c": 3.565}, "sites": [["Ni", "1a", 0, 0, 0], ["Pd", "1d", 0.5, 0.5, 0.5]], "relaxed_in": "r²SCAN", "starting_structure": "a calculated one from the Alexandria database"}, "ground_state": {"method": "r²SCAN", "program": "dft", "energy_above_hull_meV_per_atom": 50, "magnetic_order": "ferromagnetic"}, "notes_on_the_results": {"notes": ["With 2% less and more volume (steps of 0.02 in ln V), and the shape and atoms relaxed, in the same magnetic order, the pressure changes by +4.05 and −3.64 GPa, which is a bulk modulus of 192 GPa. Each 1% of volume changes a by 0.32% and c by 0.36%.", "The integral of the spin density's size, which is 0.71 μB per atom, changes by −0.93% when squeezed and by +0.98% when stretched, so d ln m/d ln V is 0.48. The net moment changes by −0.008 and +0.010 μB per formula unit.", "Its elastic constants didn't settle whether the structure is mechanically stable, and these results are for it with its symmetry kept."]}, "run_times": {"this_property": ["r²SCAN relaxation in a fixed cell, 7 runs (2 atoms, 8,112 k-points, spin-polarised, 1 step): 8 to 21 s each on 16 vCPUs, summing to 81 s."]}}